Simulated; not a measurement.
{"material": "amorphous As₄₂Se₅₈", "family": "selector and phase-change alloys", "design": {"base": "As", "second": "Se", "second_percent": 58, "third": null, "third_percent": 0, "fourth": null, "fourth_percent": 0}, "nominal_atomic_percent": {"As": 42.0, "Se": 58.0}, "method": "One cell of this glass, which learned potentials quenched from the melt and DFT then relaxed. One cell's values scatter about the glass's. The melts were cooled under a load, which was chosen to bring six trial glasses near their measured densities. So fast a quench leaves more disorder than a real glass has, and the composition may really crystallise or unmix. VASP then calculated the cells in r²SCAN+rVV10 at one k-point, without spin. A cell counts as relaxed if no force is over 0.15 eV/Å. A learned potential proposes how the ions follow a strain or a field, and directions in which it slides are pinned. That can leave one cell's modulus a fifth too high. The moduli are Voigt's averages, an upper bound. Neighbours are counted within 0.4 Å of the sum of their covalent radii but not across four-membered rings, and their means are over the atoms. The mean bond length averages each kind of bond's median. The formation energy is from the elements' crystals and molecules, whose runs had their own cutoff and k-meshes, with no correction. The electrons' responses are plain r²SCAN's. The spectrum is of independent electrons on a finer mesh, with the empty bands raised by HSE06's shift. Tauc's line is fitted where α is 100,000 to 400,000 per cm. The index is at 1550 nm, from that spectrum alone. The index leaves out the defects' absorption, below the Tauc gap or under 0.25 eV in r²SCAN. A nearly gapless cell's index can be a fifth from the others'.", "check_against_measurements": {"summary": "Against measurements on chalcogenide films and glasses, this method's mean error, and its root-mean-square error in a change, were: density 3% low and 4% (32 cases, and 1 with no value); Young's modulus 14% low and 20% (32 cases); index 7% high and 11% (18 cases); dielectric constant κ 4% high and 24% (8 cases, and 2 with no value); Tauc gap 22% low and 29% (27 cases). Over amorphous materials of all sorts, they were 1% high and 2% for 50 bond lengths, and 1% high and 13% for 53 coordination numbers. Between like materials the Tauc gap did no better than predicting no change. There were too few cases to judge dielectric constant κ. No formation energy or thermal conductivity was compared.", "properties": {"density": {"bar": "met", "least_change_taken_as_resolved": "10%"}, "Young's modulus": {"bar": "missed, with an error in a change of 20%, against a bar of 13% and 44% for predicting no change", "least_change_taken_as_resolved": "22%"}, "refractive index": {"bar": "missed, with an error in a change of 11%, against a bar of 3.5% and 22% for predicting no change", "least_change_taken_as_resolved": "13%"}, "mean bond length": {"bar": "missed, with an error in a change of 2.7% among films, against a bar of 2% and 22% for predicting no change", "least_change_taken_as_resolved": "4%"}, "mean coordination number": {"bar": "missed, with an error in a change of 13% (15% among films), against a bar of 10% and 69% for predicting no change", "least_change_taken_as_resolved": "17%"}}, "failed": {"Tauc gap, between like materials": "an error in a change of 29%, against a bar of 9% and 24% for predicting no change"}}, "atoms_in_the_cell": {"As": 42, "Se": 58}, "density_g_per_cm3": 4.422, "youngs_modulus_gpa": 16.227, "mean_coordination": 2.42, "mean_bond_length_angstrom": 2.434, "formation_energy_ev_per_atom": -0.033, "bulk_modulus_gpa": 13.68, "shear_modulus_gpa": 6.23, "failures": [], "structure_from_the_learned_potential": {"cubic_cell_side_angstrom": 14.227, "positions_angstrom": {"As": [[6.899, 9.222, 2.232], [4.462, 3.958, 12.047], [12.88, 3.229, 4.547], [13.538, 6.277, 11.089], [5.125, 3.749, 5.249], [1.036, 0.394, 1.229], [13.488, 7.496, 0.424], [9.368, 4.379, 4.221], [10.615, 11.491, 6.398], [7.434, 8.274, 9.991], [0.93, 10.301, 5.154], [1.977, 8.603, 12.124], [6.348, 1.147, 10.493], [7.757, 12.851, 8.237], [3.96, 13.319, 13.406], [4.773, 6.866, 7.186], [9.063, 12.068, 1.626], [5.337, 12.048, 2.031], [9.556, 6.936, 10.286], [12.162, 10.579, 0.922], [10.981, 8.98, 10.528], [9.888, 0.533, 9.648], [8.044, 6.856, 13.658], [9.765, 1.384, 1.995], [5.482, 3.794, 8.695], [1.064, 11.913, 10.528], [7.253, 7.025, 5.012], [7.672, 10.119, 5.663], [2.061, 8.116, 5.356], [4.283, 6.621, 2.994], [12.461, 3.051, 9.019], [12.849, 7.93, 4.013], [7.566, 2.944, 13.683], [12.412, 12.495, 7.828], [0.62, 12.235, 13.001], [10.211, 1.597, 6.455], [12.165, 13.983, 13.638], [2.85, 3.586, 1.169], [1.249, 1.623, 7.262], [10.546, 10.498, 2.876], [4.723, 0.274, 4.718], [3.053, 13.015, 5.939]], "Se": [[5.193, 6.051, 9.433], [2.752, 11.49, 4.122], [1.627, 6.67, 10.681], [8.307, 10.103, 0.386], [14.157, 4.012, 10.398], [10.948, 11.863, 13.475], [4.57, 12.914, 11.097], [13.816, 1.007, 8.912], [11.219, 12.727, 9.924], [8.296, 14.141, 11.348], [11.269, 8.454, 0.194], [0.247, 3.621, 6.336], [3.34, 2.224, 4.698], [4.279, 14.205, 2.379], [0.318, 9.357, 3.005], [2.271, 5.814, 1.946], [6.56, 5.065, 0.091], [2.631, 13.694, 10.034], [6.257, 11.235, 7.256], [8.469, 7.537, 2.973], [2.68, 10.196, 10.425], [11.226, 4.507, 5.783], [11.11, 2.205, 10.862], [11.826, 8.561, 8.305], [6.47, 7.94, 12.135], [1.103, 0.451, 13.048], [2.601, 11.397, 14.051], [11.983, 0.998, 4.979], [3.711, 2.805, 10.016], [7.412, 3.305, 10.073], [12.934, 6.093, 2.522], [13.313, 5.48, 13.395], [8.4, 2.311, 5.028], [8.9, 10.205, 10.246], [2.908, 8.325, 7.614], [0.924, 14.13, 5.572], [9.506, 5.581, 12.221], [6.201, 0.382, 8.063], [5.681, 8.923, 4.897], [10.26, 5.617, 8.593], [5.694, 4.643, 3.044], [10.511, 3.691, 2.214], [2.296, 3.866, 13.046], [6.088, 12.36, 13.975], [13.974, 9.258, 12.379], [7.425, 1.738, 1.548], [9.135, 13.467, 6.154], [0.617, 2.745, 1.646], [7.332, 12.467, 3.324], [11.857, 11.864, 4.396], [5.162, 7.923, 1.098], [13.371, 10.361, 8.411], [5.378, 2.03, 13.242], [10.536, 1.507, 13.95], [8.596, 8.13, 6.714], [12.967, 13.841, 1.665], [3.4, 5.126, 6.224], [14.165, 7.114, 5.912]]}}, "structure_relaxed_by_dft": {"cubic_cell_side_angstrom": 14.263, "positions_angstrom": {"As": [[6.886, 9.233, 2.225], [4.257, 3.839, 11.997], [13.233, 2.918, 4.944], [13.627, 5.997, 11.122], [5.156, 3.914, 5.173], [0.874, 0.32, 1.802], [13.497, 7.566, 0.215], [10.518, 5.041, 3.575], [10.392, 11.392, 6.394], [7.298, 8.351, 9.686], [0.971, 10.407, 5.259], [1.974, 8.398, 12.219], [6.26, 1.027, 10.308], [7.443, 12.743, 8.153], [4.367, 13.268, 12.972], [4.972, 6.919, 7.286], [9.138, 12.014, 1.558], [5.657, 12.327, 1.73], [9.456, 7.083, 10.125], [12.209, 10.504, 1.119], [10.832, 9.179, 10.447], [9.92, 0.607, 9.516], [7.858, 7.052, 13.442], [9.677, 1.551, 2.193], [5.436, 3.758, 8.629], [0.906, 11.898, 11.184], [7.304, 6.837, 4.911], [7.427, 10.078, 5.573], [2.139, 8.234, 5.574], [3.946, 6.767, 2.729], [12.614, 2.759, 9.17], [12.854, 7.905, 4.51], [7.518, 3.182, 13.676], [12.225, 12.472, 7.71], [1.183, 11.877, 13.712], [10.072, 2.897, 6.58], [12.148, 14.132, 13.921], [2.812, 3.488, 1.072], [1.382, 1.393, 7.45], [10.497, 10.484, 2.959], [4.756, 0.276, 4.592], [2.968, 13.135, 5.788]], "Se": [[5.278, 5.957, 9.541], [2.72, 11.551, 4.02], [1.742, 6.394, 10.874], [8.166, 10.119, 0.341], [14.255, 3.701, 10.635], [11.363, 11.839, 13.517], [4.684, 12.518, 10.695], [14.0, 0.75, 9.127], [11.116, 12.765, 9.82], [8.276, 14.17, 11.115], [11.236, 8.453, 0.278], [0.476, 3.506, 6.782], [3.414, 2.255, 4.807], [4.244, 14.245, 2.272], [0.203, 9.225, 3.267], [2.266, 5.863, 1.221], [6.356, 5.26, 14.101], [2.554, 13.484, 10.279], [5.941, 11.058, 7.17], [8.433, 7.451, 2.834], [2.178, 10.023, 10.434], [11.705, 4.67, 5.783], [11.199, 2.025, 10.989], [11.967, 8.612, 8.399], [6.384, 8.272, 11.904], [1.286, 0.027, 13.702], [3.501, 11.233, 13.983], [11.73, 1.221, 5.757], [3.672, 2.677, 9.909], [7.337, 3.177, 10.004], [12.897, 6.02, 3.026], [13.265, 5.401, 13.456], [8.655, 3.279, 4.783], [8.787, 10.295, 9.775], [3.113, 8.376, 7.791], [0.826, 0.035, 5.498], [9.249, 5.7, 12.009], [6.098, 0.434, 7.879], [5.589, 8.617, 4.801], [10.448, 5.772, 8.576], [5.499, 4.914, 2.962], [11.185, 3.47, 1.941], [2.163, 3.242, 13.03], [6.572, 13.19, 13.899], [13.907, 8.901, 12.477], [7.476, 2.372, 1.721], [8.955, 13.351, 6.367], [0.58, 2.74, 1.713], [7.504, 12.763, 3.22], [11.601, 12.056, 4.429], [5.093, 8.103, 0.983], [13.411, 10.505, 8.442], [5.393, 2.09, 13.269], [9.999, 0.97, 14.124], [8.605, 8.154, 6.531], [12.739, 14.027, 1.985], [3.496, 5.292, 6.248], [0.083, 7.166, 6.295]]}}, "run_times": ["melt and quench on a learned NEP in LAMMPS, and an anneal on PET-MAD-S 1.6, 6 runs (100 atoms): 888 to 1,124 s each on 4 vCPUs (AMD EPYC).", "r²SCAN+rVV10 relaxation in VASP, 6 runs (100 atoms): 421 to 1,411 s each on 16 vCPUs (AMD EPYC, Intel Xeon).", "r²SCAN response to a field in VASP, 3 runs (100 atoms): 1,342 to 3,246 s each on 16 vCPUs (AMD EPYC).", "r²SCAN+rVV10 force constants in VASP, 3 runs (100 atoms): 529 to 800 s each on 16 vCPUs (AMD EPYC).", "r²SCAN+rVV10 elastic constants in VASP, 6 runs (100 atoms): 658 to 984 s each on 16 vCPUs (AMD EPYC, Intel Xeon).", "HSE06 levels in VASP, 4 runs (100 atoms): 150 to 220 s each on 16 vCPUs (AMD EPYC).", "r²SCAN optical spectrum in VASP, 4 runs (100 atoms): 362 to 926 s each on 16 vCPUs (AMD EPYC, Intel Xeon).", "r²SCAN response to a field in VASP, with no result: 5,145 s on 16 vCPUs (AMD EPYC)."]}